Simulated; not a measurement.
{"stack_from_the_bottom_up": "Al(111) | 4 atomic planes of Ta(110) | Al(111)", "subject": "The electrical resistance and the adhesion of a thin crystalline layer between two conductors, as at the floor of a via in a chip's wiring.", "series": ["Conductors on both sides of 4 atomic planes of Ta(110) (what changes is the conductor, and with it the match of the lattices)", "Liners between two crystals of Al(111) (what changes is the liner, which is one sheet, a film of about 1 nm, or a few such films)"], "method": {"structure": "Plane-wave PAW r²SCAN in our DFT code, at 0 K, with a smooth cutoff centred on 450 eV and no spin–orbit coupling. The slab has 78 atoms and 40 Å², with vacuum beyond it and a dipole correction. Its crystals share one plane lattice, at which each bulk was relaxed along the normal. Each lead's outer planes keep that bulk's spacing, and the upper ones move as one block. The rest was relaxed with 20 k-points in the plane and 0.2 eV of Gaussian smearing, without spin.", "search": "The learned potentials PET-MAD-XS and PET-MAD proposed forms, in 540 relaxations and short anneals. Those varied each crystal's translation and twin, and the number of each lead's atoms at its face (by whole formula units), which come from or go to its bulk. 2 of 2 independent searches ended within 0.01 J/m² of PET-MAD's lowest. r²SCAN relaxed 5 forms, and the lowest that kept both leads' crystals whole is given. The faces, their terminations and orientation, and the repeat were chosen, and not searched. The interfaces were kept sharp, so mixing and reaction weren't tried.", "resistance": "Landauer transmission at zero bias between two semi-infinite perfect crystals, from plane-wave PAW DFT in our DFT code, in r²SCAN, PBEsol and LAK (the meta-GGA of Lebeda, Aschebrock and Kümmel), all on one structure. The junction's potential comes from a slab of 126 atoms, with about 15 Å or more of each crystal, k-points that span 38 Å or more, a Gaussian smearing of 0.1 eV and no search for lower electronic states. Each crystal's potential comes from a bulk run of its own. The plane waves fade out smoothly around 330 eV in r²SCAN, 300 eV in PBEsol and 570 eV in LAK. The conductance per area, G, is averaged over the electrons' energies at 300 K, with the atoms at rest, and is summed over 128 inequivalent k-points in r²SCAN, on a fixed mesh of 18×14. With G₁ and G₂ the perfect crystals' ballistic conductances, the specific resistance is 1/G − (1/G₁ + 1/G₂)/2, a formula that takes the arriving electrons' directions to be randomised. 1 fΩ m² is 10⁻¹⁵ Ω m².", "adhesion": "The work of adhesion parts two materials. A bare lead is left with a perfect, pure face, for which any atoms come from or go to its bulk, and a film stays on its other side. The stack has the same layers from both ends, so only its upper side was parted. Each half keeps the stack's plane lattice, and was shaken and relaxed by r²SCAN, with no search for reconstructions. The energies are single points with 42 k-points and 0.15 eV of smearing, extrapolated to none, each with a search for lower electronic states, which tries other magnetic orders in r²SCAN only. PBEsol and RPBE use r²SCAN's structures, scaled evenly to their own mean volume of the two leads."}, "checks_and_errors": {"resistance": "This method missed its lab check. On sharp joins of 27 pairs of elemental metals, the main method differed from the resistances measured in cold, mostly sputtered multilayers by a factor of 1.8 on average, with 16 too high, and several off by over threefold. A magnet counted by a quarter of the sum of its two spins' resistances. Without the 4 pairs that mix most in those samples the mean factor was 1.6. Where two pairs' measurements differ by over 75%, it ordered them rightly 83% of the time. Through a layer of h-BN it was many orders of magnitude under the one measurement, whose transferred sheet may not have been in clean contact. We found no usable measurement for a conducting liner, a residue or a compound's join. As a second code, SIESTA with TBtrans repeated 88 of our smaller junctions in PBEsol, on the same structures and by the same formula. Of those, 53 had a liner or residue, and 81 were drawn at random. It gave no result on 2 more. It hadn't finished 2 more. Our DFT code's whole resistance differed from SIESTA's by a median 1.9%, and by at most 17%.", "adhesion": "Works of adhesion missed our lab check, on 12 similar pairs, nearly all with Cu. Clean cells at 0 K differed from the measurements, most of which were made hot, by 99% of their size on average (10 too high).", "our_tests_of_these_stacks": "In 12 stacks, longer leads with refined k-points moved the resistance by under 4%, but by 9% through graphene. In eight, denser k-points moved the work by under 1%. Relaxing 4 Å more of each lead moved the work by up to 3%, and the resistance by up to 4% in six joins and by 5, 9 and 21% through three crystalline films. In 11 such stacks drawn at random, a search of twice the effort from another seed found a form over 0.01 J/m² lower once, by 0.08 J/m². The match matters more: Mo(001) | TiN(001) | Mo(001) had about three times the resistance and twice the adhesion with Mo[100] along TiN[110], atom for atom, as with their cube axes aligned, at 8:9 cells.", "limits": "The film has no vacancies or grain boundaries, and its atoms are at rest, so it lacks a real film's own resistivity, and its resistance needn't rise with its thickness. A real liner is often amorphous, off its formula or oxidised. A small repeat has no widely spaced misfit dislocations, and fixes the crystals' orientation and strain."}, "layers_in_r²SCAN": {"lower Al": {"crystal": "fcc", "surface_cells": 6, "principal_strains_in_the_plane_percent": [-0.8, -1.5], "strain_along_the_normal_percent": 0.9}, "Ta": {"crystal": "bcc", "surface_cells": 5, "principal_strains_in_the_plane_percent": [3.1, 1.7], "height_from_its_lowest_atom_to_its_highest_A": 6.84, "mean_and_largest_distance_of_an_atom_from_its_crystal's_site_A": [0.02, 0.05], "least_angle_between_its_closest_rows_and_those_of_the_crystal_below_deg": 19}, "upper Al": {"crystal": "fcc", "surface_cells": 6, "principal_strains_in_the_plane_percent": [-0.8, -1.5], "strain_along_the_normal_percent": 0.9, "least_angle_between_its_closest_rows_and_those_of_the_crystal_below_deg": 19, "orientation": "the lower lead's, turned by 180° about the normal"}, "atoms_added_to_the_lower_and_the_upper_lead's_perfect_face": [-1, -1]}, "resistance": {"by_method": {"r²SCAN": {"specific_resistance_fOhm_m2": 1.8, "conductance_per_fOhm_m2": 0.3999, "perfect_crystal's_ballistic_conductance_per_fOhm_m2": 1.42, "percent_of_channels_reflected": 71.9, "change_in_the_resistance_on_every_other_k_point_percent": 0.8}, "PBEsol": {"specific_resistance_fOhm_m2": 1.6, "conductance_per_fOhm_m2": 0.4418, "perfect_crystal's_ballistic_conductance_per_fOhm_m2": 1.5, "percent_of_channels_reflected": 70.6, "change_in_the_resistance_on_every_other_k_point_percent": -3.2}, "LAK": {"specific_resistance_fOhm_m2": 1.94, "conductance_per_fOhm_m2": 0.3766, "perfect_crystal's_ballistic_conductance_per_fOhm_m2": 1.4, "percent_of_channels_reflected": 73.0, "change_in_the_resistance_on_every_other_k_point_percent": 1.5}}, "range_across_methods_as_percent_of_their_mean": 19.2, "what_it_adds_to_a_via_of_10_by_10_nm_in_r²SCAN_ohm": 18.0}, "adhesion": {"Ta | upper Al": {"work_of_adhesion_J_m2": {"r²SCAN": 3.48, "PBEsol": 3.51, "RPBE": 2.96}, "work_functions_of_the_parted_faces_in_r²SCAN_eV": {"lower half": 4.75, "upper half": 4.12}}}, "with_copper_for_comparison": {"Cu(111) | 4 atomic planes of Ta(110) | Cu(111)": {"specific_resistance_fOhm_m2": {"r²SCAN": 1.41, "PBEsol": 1.27, "LAK": 1.63}, "work_of_adhesion_J_m2": {"r²SCAN": 3.49, "PBEsol": 3.61, "RPBE": 2.76}}}, "bonds_and_charges_in_r²SCAN": {"lower Al | Ta": {"spacing_of_the_two_first_layers_A": 2.15, "their_ranges_of_heights_A": [0.05, 0.05], "pairs_of_the_two_materials": {"Al-Ta": {"shortest_A": 2.72, "within_3.19_A": {"per_nm2": 37.0, "mean_A": 2.87}}}, "atoms_at_the_interface": {"lower Al": {"Al": {"atoms": 5}}, "Ta": {"Ta": {"atoms": 5}}}}, "Ta | upper Al": {"spacing_of_the_two_first_layers_A": 2.15, "their_ranges_of_heights_A": [0.05, 0.05], "pairs_of_the_two_materials": {"Ta-Al": {"shortest_A": 2.72, "within_3.19_A": {"per_nm2": 37.0, "mean_A": 2.87}}}, "atoms_at_the_interface": {"Ta": {"Ta": {"atoms": 5}}, "upper Al": {"Al": {"atoms": 5}}}}, "the leads' deeper relaxed planes": {"lower Al": {"Al": {"atoms": 12}}, "upper Al": {"Al": {"atoms": 12}}}}, "structure": {"about": "The relaxed slab. Its first 12 atoms and its next 12 are perfect crystal, which the lower and the upper lead continue.", "cell_A": [[5.593, 0.0, 0.0], [1.4398, 7.2411, 0.0], [0.0, 0.0, 44.0]], "atoms_A": [["Al", 5.603, 3.213, 8.827], ["Al", 4.219, 5.627, 8.827], ["Al", 1.394, 0.8, 8.827], ["Al", 2.807, 3.213, 8.827], ["Al", 1.422, 5.627, 8.827], ["Al", 4.191, 0.8, 8.827], ["Al", 4.207, 4.017, 6.5], ["Al", 2.823, 6.43, 6.5], ["Al", 5.592, 1.603, 6.5], ["Al", 1.411, 4.017, 6.5], ["Al", 5.619, 6.43, 6.5], ["Al", 2.795, 1.603, 6.5], ["Al", 6.23, 6.787, 34.137], ["Al", 2.022, 4.373, 34.137], ["Al", 3.406, 1.96, 34.137], ["Al", 3.434, 6.787, 34.137], ["Al", 4.818, 4.373, 34.137], ["Al", 0.609, 1.96, 34.137], ["Al", 3.395, 0.349, 36.464], ["Al", 6.219, 5.177, 36.464], ["Al", 2.01, 2.763, 36.464], ["Al", 0.598, 0.349, 36.464], ["Al", 3.422, 5.177, 36.464], ["Al", 4.807, 2.763, 36.464], ["Al", 2.833, 1.62, 13.69], ["Al", 1.427, 4.028, 13.522], ["Al", 5.582, 6.444, 13.614], ["Al", 5.636, 1.633, 13.509], ["Al", 4.222, 4.029, 13.367], ["Al", 2.796, 6.436, 13.447], ["Al", 1.427, 2.41, 11.175], ["Al", 5.635, 4.845, 11.156], ["Al", 2.801, 0.013, 11.204], ["Al", 4.199, 2.392, 11.171], ["Al", 2.808, 4.831, 11.154], ["Al", 5.569, 0.002, 11.195], ["Ta", 2.981, 1.637, 18.059], ["Ta", 0.484, 0.182, 18.091], ["Ta", 5.0, 5.981, 18.079], ["Ta", 2.456, 4.528, 18.105], ["Ta", 5.502, 3.078, 18.108], ["Ta", 4.523, 0.907, 20.332], ["Ta", 3.446, 6.694, 20.333], ["Ta", 6.506, 5.247, 20.338], ["Ta", 3.985, 3.802, 20.342], ["Ta", 1.467, 2.35, 20.337], ["Ta", 0.469, 0.181, 22.623], ["Ta", 4.982, 5.971, 22.627], ["Ta", 2.446, 4.526, 22.633], ["Ta", 5.523, 3.072, 22.632], ["Ta", 2.989, 1.628, 22.627], ["Ta", 3.426, 6.697, 24.854], ["Ta", 6.493, 5.257, 24.902], ["Ta", 3.997, 3.802, 24.874], ["Ta", 1.485, 2.36, 24.89], ["Ta", 4.536, 0.907, 24.859], ["Al", 3.474, 5.207, 29.465], ["Al", 4.78, 2.769, 29.499], ["Al", 0.609, 0.361, 29.601], ["Al", 6.266, 5.193, 29.289], ["Al", 1.972, 2.775, 29.329], ["Al", 3.407, 0.36, 29.447], ["Al", 2.031, 5.965, 31.797], ["Al", 3.402, 3.573, 31.765], ["Al", 4.79, 1.167, 31.807], ["Al", 4.853, 5.984, 31.794], ["Al", 6.226, 3.584, 31.758], ["Al", 2.024, 1.179, 31.804], ["Al", 5.604, 3.24, 27.026], ["Al", 3.138, 1.753, 27.048], ["Al", 0.504, 0.258, 26.994], ["Al", 4.931, 6.115, 27.046], ["Al", 2.496, 4.574, 27.028], ["Al", 6.644, 5.382, 15.919], ["Al", 4.007, 3.871, 15.967], ["Al", 1.42, 2.503, 15.919], ["Al", 4.592, 0.961, 15.933], ["Al", 3.539, 6.865, 15.941]]}, "run_times": ["r²SCAN relaxation of a bulk crystal, in our DFT code, 2 runs (1 atoms): 4 to 5 s each on 8 vCPUs (AMD EPYC).", "r²SCAN relaxation of the bulk crystals on their common plane lattice, in our DFT code (1 atoms): 90 s on 16 vCPUs (Intel Xeon).", "search for the stack's forms with the learned potentials PET-MAD-XS and PET-MAD, 2 runs (78 atoms): 562 to 575 s each on 16 vCPUs (AMD EPYC).", "r²SCAN relaxation of the stack, in our DFT code, 5 runs (78 to 79 atoms): 349 to 557 s each on 16 vCPUs (Intel Xeon, Intel Xeon 6975P-C).", "r²SCAN single point of a strained bulk crystal, in our DFT code (1 atoms): 44 s on 16 vCPUs (Intel Xeon 6975P-C).", "r²SCAN single point, in our DFT code, 3 runs (30 to 78 atoms): 119 to 1,049 s each on 16 vCPUs (AMD EPYC 9755, Intel Xeon 6975P-C).", "r²SCAN relaxation of one of the parted halves, in our DFT code, 2 runs (30 to 49 atoms): 19 to 184 s each on 16 vCPUs (Intel Xeon, Intel Xeon 6975P-C).", "PBEsol relaxation of a bulk crystal, in our DFT code (1 atoms): 4 s on 8 vCPUs (AMD EPYC).", "PBEsol single point, in our DFT code, 3 runs (30 to 78 atoms): 36 to 638 s each on 16 vCPUs (AMD EPYC, Intel Xeon).", "RPBE relaxation of a bulk crystal, in our DFT code (1 atoms): 5 s on 8 vCPUs (AMD EPYC).", "RPBE single point, in our DFT code, 3 runs (30 to 78 atoms): 168 to 728 s each on 16 vCPUs (AMD EPYC, Intel Xeon).", "PBEsol single point of a strained bulk crystal, in our DFT code (1 atoms): 88 s on 16 vCPUs (Intel Xeon).", "RPBE single point of a strained bulk crystal, in our DFT code (1 atoms): 33 s on 16 vCPUs (Intel Xeon Platinum 8488C).", "r²SCAN transmission in our DFT code (126 atoms): 38 s on one H100.", "PBEsol transmission in our DFT code (126 atoms): 31 s on one H100.", "LAK transmission in our DFT code (126 atoms): 53 s on one H100."]}